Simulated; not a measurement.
{"series": "Te on As's site in different crystals, at a charge of +1, as a scatterer of heat", "what_changes": "the host, in order of its own conductivity", "about": "These values are gathered from the members' own records, and the series may have further members that aren't given here. A pair of members is compared in the methods that have both. The methods disagree on it if two put it in opposite orders, each by more than any stated margin, and it's otherwise too close to tell if one is within that margin. Signs are counted likewise. A percentage is null where the mean size is within the margin. Agreement between methods doesn't show that they're right.", "quantities": [{"quantity": "the thermal resistivity that 1e20 defects per cm³ add at 300 K, in m K/kW", "methods_and_checks": ["Each value is from VASP's force constants in that method, our T-matrix for one defect, and phono3py's Boltzmann equation, with our own sum over the three lowest branches. HSE06 and PBEsol take part of their force constants from r²SCAN, so the three aren't independent. Scattering by free carriers is left out, and for dopants that give them the measured added resistivity is typically four times r²SCAN's. For other impurities r²SCAN's is typically off by a factor of 1.6, either way. Both missed our pass mark of 1.5. Defects nearly always lower the conductivity, so the tally of signs says little here."], "members": [{"member": "InAs", "r²SCAN": 14.1, "HSE06": 12.7, "PBEsol": 15.6}, {"member": "GaAs", "r²SCAN": 7.05, "HSE06": 6.98, "PBEsol": 8.26}], "agreement": {"all methods": {"on_each_member's_sign": {"agree": 2, "disagree": 0}, "on_each_pair's_order": {"agree": 1, "disagree": 0}}, "HSE06 against r²SCAN": {"on_each_member's_sign": {"agree": 2, "disagree": 0}, "on_each_pair's_order": {"agree": 1, "disagree": 0}, "mean_difference": -0.735, "mean_absolute_difference_as_percent_of_the_mean_size": 7.0, "mean_absolute_difference_in_changes_between_members_as_percent_of_their_mean_size": 18.9}, "PBEsol against r²SCAN": {"on_each_member's_sign": {"agree": 2, "disagree": 0}, "on_each_pair's_order": {"agree": 1, "disagree": 0}, "mean_difference": 1.35, "mean_absolute_difference_as_percent_of_the_mean_size": 12.8, "mean_absolute_difference_in_changes_between_members_as_percent_of_their_mean_size": 4.1}}}, {"quantity": "the fall in the conductivity, as a mean over directions, at 300 K with 1e20 defects per cm³, in per cent", "methods_and_checks": ["Each value is from VASP's force constants in that method, our T-matrix for one defect, and phono3py's Boltzmann equation, with our own sum over the three lowest branches. HSE06 and PBEsol take part of their force constants from r²SCAN, so the three aren't independent. Scattering by free carriers is left out, and for dopants that give them the measured added resistivity is typically four times r²SCAN's. For other impurities r²SCAN's is typically off by a factor of 1.6, either way. Both missed our pass mark of 1.5. Defects nearly always lower the conductivity, so the tally of signs says little here."], "members": [{"member": "InAs", "r²SCAN": 26.3, "HSE06": 26.5, "PBEsol": 25.1}, {"member": "GaAs", "r²SCAN": 23.3, "HSE06": 24.7, "PBEsol": 23.4}], "agreement": {"margin": 1.0, "all methods": {"on_each_member's_sign": {"agree": 2, "disagree": 0}, "on_each_pair's_order": {"agree": 1, "disagree": 0}}, "HSE06 against r²SCAN": {"on_each_member's_sign": {"agree": 2, "disagree": 0}, "on_each_pair's_order": {"agree": 1, "disagree": 0}, "mean_difference": 0.8, "mean_absolute_difference_as_percent_of_the_mean_size": 3.2, "mean_absolute_difference_in_changes_between_members_as_percent_of_their_mean_size": 40.0}, "PBEsol against r²SCAN": {"on_each_member's_sign": {"agree": 2, "disagree": 0}, "on_each_pair's_order": {"agree": 1, "disagree": 0}, "mean_difference": -0.55, "mean_absolute_difference_as_percent_of_the_mean_size": 2.6, "mean_absolute_difference_in_changes_between_members_as_percent_of_their_mean_size": 43.3}}}, {"quantity": "the guest's mean stiffness against being moved alone, as a change in per cent from that of the atom that it replaces", "methods_and_checks": ["Each value is from VASP's force constants in that method, our T-matrix for one defect, and phono3py's Boltzmann equation, with our own sum over the three lowest branches. HSE06 and PBEsol take part of their force constants from r²SCAN, so the three aren't independent. Scattering by free carriers is left out, and for dopants that give them the measured added resistivity is typically four times r²SCAN's. For other impurities r²SCAN's is typically off by a factor of 1.6, either way. Both missed our pass mark of 1.5."], "members": [{"member": "InAs", "r²SCAN": -30.0, "HSE06": -30.0, "PBEsol": -30.0}, {"member": "GaAs", "r²SCAN": -25.0, "HSE06": -26.0, "PBEsol": -26.0}], "agreement": {"margin": 2.0, "all methods": {"on_each_member's_sign": {"agree": 2, "disagree": 0}, "on_each_pair's_order": {"agree": 1, "disagree": 0}}, "HSE06 against r²SCAN": {"on_each_member's_sign": {"agree": 2, "disagree": 0}, "on_each_pair's_order": {"agree": 1, "disagree": 0}, "mean_difference": -0.5, "mean_absolute_difference_as_percent_of_the_mean_size": 1.8, "mean_absolute_difference_in_changes_between_members_as_percent_of_their_mean_size": 20.0}, "PBEsol against r²SCAN": {"on_each_member's_sign": {"agree": 2, "disagree": 0}, "on_each_pair's_order": {"agree": 1, "disagree": 0}, "mean_difference": -0.5, "mean_absolute_difference_as_percent_of_the_mean_size": 1.8, "mean_absolute_difference_in_changes_between_members_as_percent_of_their_mean_size": 20.0}}}]}